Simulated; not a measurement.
{"formula": "Cs2MnF4", "space_group": "I4/mmm", "property": "refractive index and optical absorption", "method": {"name": "r²SCAN+U by independent particles, moved to HSE06's gap, without excitons, local fields, phonons or spin–orbit coupling", "program": "dft", "known_error": "We have no test on magnets, and in our tests on 54 other crystals with direct gaps over 1.2 eV, it missed the refractive index measured below the gap by 3% on average."}, "notes": ["In a magnet one shift for all transitions is crude, and those within an ion's own shell, which colour many such crystals, are missing.", "The onsets share the error of HSE06's gap. We have no test on such salts of divalent manganese, and in our tests on ten ionic halides without moments, to which it gave 4 to 6 eV, HSE06 was 1.1 to 2.6 eV narrower than the measured band gap.", "The remaining notes are on the crystal's structure and ground state.", "In our tests on five chlorides and bromides, the gap in r²SCAN with a U was up to 1.5 eV too narrow. We have tested no fluoride, whose gap may be several eV too narrow.", "r²SCAN+U can choose the wrong magnetic order, or give one to a crystal that really has none."], "values": {"refractive_index_at_long_wavelengths": 1.55, "electronic_permittivity": 2.4, "refractive_index_at_589_nm": 1.56, "birefringence_at_long_wavelengths": 0.0, "birefringence_at_589_nm": 0.001, "abbe_number": 72, "onset_of_direct_absorption_at_1_per_μm_eV": 6.35, "onset_above_band_gap_eV": 1.16, "onset_of_direct_absorption_at_10_per_μm_eV": 7.85, "direct_absorption_at_589_nm_per_μm": 0, "efficiency_of_an_ideal_solar_cell_0.5_μm_thick_by_direct_absorption_percent": 0.0}, "structure": {"cell": {"a": 4.341, "c": 14.683}, "sites": [["Cs", "4e", 0, 0, 0.3517], ["Mn", "2a", 0, 0, 0], ["F", "4c", 0, 0.5, 0], ["F", "4e", 0, 0, 0.1428]], "relaxed_in": "r²SCAN+U (U = 1.7 eV on Mn)", "starting_structure": "a calculated one from the Materials Project"}, "ground_state": {"method": "r²SCAN+U", "program": "dft", "energy_above_hull_meV_per_atom": 0, "magnetic_order": "antiferromagnetic"}, "notes_on_the_results": {"notes": ["Every transition is moved up by 0.94 eV, which makes the least direct gap 5.27 eV, as in HSE06. The band gap in HSE06 is 5.19 eV, and without phonons nothing is absorbed between the two.", "The transition across r²SCAN+U's least direct gap is forbidden or nearly so: its Kane energy 2|p|²/m is under 0.01 eV. The first transition at that point whose mean Kane energy is 1 eV or more lies 2.81 eV higher.", "Direct absorption that is under 1 per μm, but can still matter in a thick piece, begins at the least direct gap of 5.27 eV.", "Some polarisation reaches 1 per μm at 6.32 eV, and at 6.41 eV all of them do, a spread of 0.10 eV. By axis, it is first reached at 6.33 eV across c and 6.41 eV along c.", "Up to 12 eV, the mean ε₂, smoothed by 0.1 eV, has peaks of 0.58 at 8.0 eV, 1.8 at 9.9 eV and 2.2 at 10.8 eV."]}, "run_times": {"this_property": ["HSE06 single point with band energies (14 atoms, 3×3×3 k-mesh, bands at 6 k-points, spin-polarised): 50 s on 16 vCPUs (Intel Xeon).", "r²SCAN+U single point with independent-particle optics (14 atoms, 144 k-points, 36-point k-mesh for the optics, 125 bands, k·p interpolation between the k-points, spin-polarised): 26 s on 16 vCPUs (AMD EPYC).", "r²SCAN+U single point with independent-particle optics (14 atoms, 144 k-points, 1 k-point for the optics, 39 empty bands, spin-polarised): 16 s on 16 vCPUs (AMD EPYC).", "Together these used 25 vCPU-minutes."]}}